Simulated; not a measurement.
{"formula": "LaAm5N6", "space_group": "C2/m", "property": "electric field gradients and quadrupole couplings", "method": {"name": "r²SCAN", "program": "dft", "known_error": "In our tests on 74 crystals, none a known magnet or with a U, 83 quadrupole couplings lay typically 10% from the measured ones, but small ones can be far off, and in four salts with nearly degenerate d orbitals Fe's Mössbauer splittings were mostly 1.6 to 3 times too large."}, "notes": ["The gradients are for atoms at rest. Vzz is the tensor's principal value of largest size. A coupling is the size of eQVzz/h, for the isotope's tabulated quadrupole moment Q (Stone, IAEA, INDC(NDS)-0833, 2021). A site's number counts its element's sites in the structure's order.", "Spin–orbit coupling is left out, which can move the gradients at and beside Am. In our tests it moved some heavy elements' by next to nothing, and Bi's in Bi₂Se₃ by over half.", "The gradients are those of the magnetic state, whose order, uneven filling of the orbitals or slight distortion can give a site a gradient or an asymmetry that the structure's symmetry forbids. Where it makes a site's atoms differ, the largest is given. An NQR line leaves out the hyperfine field of that order, which would split it.", "The remaining notes are on the crystal's structure and ground state.", "Nearly all the compounds of Am from which the hull is built are copies of like elements' compounds, so a missing competing phase is likelier than usual.", "A partly filled 5f shell has several states in r²SCAN, and a calculation can end in one that is up to 0.1 eV per atom above the lowest, with another gap and another ranking of the magnetic orders. In our tests, r²SCAN's volumes for metals with moments on americium ran from 4 to 15% too large. In our tests against measurement, r²SCAN bound trivalent americium too weakly, by about 0.8 eV for each Am atom, and tetravalent by 0.4. So it can make americium divalent where it really isn't.", "The ground state's moments on americium are the spins alone, without the orbital moments that spin–orbit coupling brings. In trivalent americium, the usual kind, the orbital moment cancels the spin, so americium may really have no moment.", "DFT can miss strong correlation in the 5f bands of americium, so the real states at the Fermi level may be quite different.", "r²SCAN can give a metal moments that are too large, or that the real one lacks, and can choose the wrong order."], "caution": "Some of these results are doubtful; see the notes after them.", "values": {"sites": {"La": {"Vzz_1e21_V_per_m2": 1.99, "asymmetry": 0.84, "isotope": "139La", "quadrupole_coupling_size_MHz": 9.92, "highest_NQR_line_MHz": 1.97}, "Am1": {"Vzz_1e21_V_per_m2": null}, "Am2": {"Vzz_1e21_V_per_m2": null}, "Am3": {"Vzz_1e21_V_per_m2": null}, "N1": {"Vzz_1e21_V_per_m2": -0.61, "asymmetry": 0.54, "Vzz_axis": "along its bonds to Am and La", "isotope": "14N", "quadrupole_coupling_size_MHz": 0.3, "highest_NQR_line_MHz": 0.266}, "N2": {"Vzz_1e21_V_per_m2": -0.49, "asymmetry": 0.35, "Vzz_axis": "along its bonds to Am and La", "isotope": "14N", "quadrupole_coupling_size_MHz": 0.244, "highest_NQR_line_MHz": 0.205}}}, "structure": {"cell": {"a": 6.182, "b": 10.71, "c": 6.179, "beta": 109.48}, "sites": [["La", "2a", 0, 0, 0], ["Am", "2d", 0, 0.5, 0.5], ["Am", "4g", 0, 0.3334, 0], ["Am", "4h", 0, 0.1684, 0.5], ["N", "4i", 0.2611, 0, 0.739], ["N", "8j", 0.2402, 0.325, 0.7455]], "relaxed_in": "r²SCAN", "starting_structure": "a guess, made by putting other elements into another crystal's structure, with its cell estimated from like compounds, by learned potentials and a fit to DFT's volumes"}, "ground_state": {"method": "r²SCAN", "program": "dft", "energy_above_hull_meV_per_atom": 15, "magnetic_order": "ferromagnetic"}, "notes_on_the_results": {"notes": ["In 10²¹ V/m², Vzz comes out as +21.4 (asymmetry 0.96) at Am1, −12.1 (asymmetry 0.31) at Am2 and +13.8 (asymmetry 0.50) at Am3. That isn't given as a value, since the f shell may be partly filled, and this calculation can't be relied on for which of its orbitals are filled.", "By Löwdin's projections, N1's p orbital along the axis of Vzz holds 1.34 electrons, and the two across it 1.33 each on average; N2's p orbital along the axis of Vzz holds 1.34 electrons, and the two across it 1.33 each on average. These counts move charge from anions to cations, so they compare only between sites with like neighbours, and to about 0.03 electron. In our tests an imbalance of under 0.2 electron followed the gradient poorly.", "At La, a coarser mesh of k-points may change the gradient by up to a quarter, or by 0.04 × 10²¹ V/m² where it is small.", "Where the asymmetry is near 1, Vzz's sign and axis say little.", "The remaining notes are on the crystal's structure and ground state.", "Spin–orbit coupling takes the ground state's density of states at the Fermi level from 0.79 to 1.07 per eV per atom. So large a change may come from a sharp peak, and is then unreliable."]}, "run_times": {"this_property": ["r²SCAN single point with electric field gradients, 2 runs (12 atoms, spin-polarised): 1.9 min (8×8×8 k-mesh) and 5.6 min (972 k-points) on 16 vCPUs (Intel Xeon).", "r²SCAN single point (12 atoms, 8×8×8 k-mesh, spin-polarised): 2.6 min on 16 vCPUs (Intel Xeon).", "Together these used 2.7 vCPU-hours."]}}